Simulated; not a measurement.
{"formula": "Pd5InSe2", "space_group": "I4/mmm", "property": "orbital make-up of the electronic states", "method": {"name": "r²SCAN+rVV10, with Löwdin's projections of the states", "program": "our DFT code", "known_error": "In our tests on 61 crystals, our DFT code and VASP agreed within 0.05 eV on a centre and 1 point on a share nine times in ten, but another choice of orbitals often changes a share by 10 to 60% of itself, and typically moves a centre by 0.1 eV, or by 0.3 for an early metal's d and 0.7 for a metal's p."}, "notes": ["Our DFT code projects the states on free atoms' orbitals, made orthogonal by Löwdin's method, and our own script averages over energy, so counts and shares are approximate.", "A shell's centre is the mean energy of the middle 80% of its filled states, over all its element's atoms, and its marks are the means around their 10% and 90% points. Its count includes its share of the bonds, so a formally empty shell has one too.", "Energies are from the Fermi level, and states are counted down to −12 eV, or −17 for In 5s, In 5p and Se 4p. A shell may have gaps between its marks, so its centre is a mean and needn't be a level. Weight in a distant band can pull a mark far out, and the centre too.", "Densities of states are of both spins, and are converged to about 5%, except beside narrow peaks and in dips. Those at the Fermi level are averaged over about 0.1 eV, so beside a steep edge they take in its tail.", "The rest of the states lies in shells that aren't named, such as most elements' outer s, or in no orbital, as between the atoms. Most metals' empty p shells aren't projected on, so their neighbours' counts and shares take in part of that weight.", "These states are calculated without spin–orbit coupling, which would split In 5p and Se 4p."], "values": {"filled_shells": {"Pd 4d": {"electrons_per_atom": 9.2, "centre_eV": -2.99, "lower_mark_eV": -5.1, "upper_mark_eV": -1.3}, "In 5s": {"electrons_per_atom": 1.2, "centre_eV": -5.79, "lower_mark_eV": -7.9, "upper_mark_eV": -0.6}, "In 5p": {"electrons_per_atom": 1.9, "centre_eV": -3.89, "lower_mark_eV": -6.0, "upper_mark_eV": -1.3}, "Se 4p": {"electrons_per_atom": 4.2, "centre_eV": -3.75, "lower_mark_eV": -5.8, "upper_mark_eV": -0.7}}, "states_at_the_fermi_level_per_eV_per_atom": 0.45, "mean_states_per_eV_per_atom_in_ranges_from_the_fermi_level": {"−1.5 to 0 eV": 0.73, "−0.3 to 0 eV": 0.49, "0 to 0.3 eV": 0.41, "0 to 1.5 eV": 0.4}, "shares_at_the_fermi_level_percent": {"Pd 4d": 53, "Se 4p": 37, "In 5p": 3, "In 5s": 2, "the rest": 5}, "states_at_the_fermi_level_per_eV_per_atom_of_its_element": {"Pd 4d": 0.38, "In 5s": 0.063, "In 5p": 0.091, "Se 4p": 0.67}}, "structure": {"cell": {"a": 3.982, "c": 18.275}, "sites": [["Pd", "2a", 0, 0, 0], ["Pd", "8g", 0, 0.5, 0.1097], ["In", "2b", 0, 0, 0.5], ["Se", "4e", 0, 0, 0.1902]], "relaxed_in": "r²SCAN+rVV10", "starting_structure": "a calculated one from the Alexandria database"}, "ground_state": {"method": "r²SCAN+rVV10", "program": "our DFT code", "energy_above_hull_meV_per_atom": 22, "magnetic_order": "none"}, "notes_on_the_results": {"notes": ["Within 1.5 eV of the Fermi level the density of states, per eV and atom and averaged over about 0.1 eV, is highest (1.38) at the lower end of that range. Within 1.5 eV of the Fermi level it is lowest (0.34) at the upper end of that range."]}, "run_times": {"this_property": ["Our DFT code, r²SCAN+rVV10 single point with density of states (8 atoms, 9×9×9 k-mesh, 17×17×17 k-mesh for the density of states): 24 s on 16 vCPUs (AMD EPYC)."]}}